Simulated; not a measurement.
{"formula": "Y5Mg4Zn", "space_group": "P4/mmm", "property": "plasma frequency and Fermi velocity", "method": {"name": "r²SCAN", "program": "The DFT code and BoltzTraP2 26.3.1", "known_error": "In our tests on 28 metals, its plasma frequencies missed the measured ones by 13% in the median and were mostly too high, most of all in the magnets Fe and FeSn, at 1.7 and 2.6 times the measured."}, "notes": ["BoltzTraP2 interpolated the bands from 1368 irreducible k-points. The sums over the Fermi surface are at 300 K, without spin–orbit coupling. The plasma frequency is Drude's, unscreened. All electrons are taken to have one mean free path λ, which isn't calculated. Correlations that make electrons heavier are left out.", "These are the figures of the magnetic order that is given, and can change much with that order."], "caution": "The crystal's structure or ground state is in some doubt; see the notes after the results.", "values": {"plasma_frequency_eV": 3.03, "rms_fermi_velocity_1e5_m_per_s": 3.27, "resistivity_times_mean_free_path_1e-16_ohm_m2": 20.1, "lowest_plasma_frequency_eV": 2.94, "highest_plasma_frequency_eV": 3.07, "resistivity_times_mean_free_path_along_best_axis_1e-16_ohm_m2": 19.3, "resistivity_times_mean_free_path_along_worst_axis_1e-16_ohm_m2": 21.7, "spin_polarisation_of_current_percent": 13}, "structure": {"cell": {"a": 3.724, "c": 19.22}, "sites": [["Y", "1a", 0, 0, 0], ["Y", "2g", 0, 0, 0.2061], ["Y", "2g", 0, 0, 0.4124], ["Mg", "2h", 0.5, 0.5, 0.1031], ["Mg", "2h", 0.5, 0.5, 0.3075], ["Zn", "1d", 0.5, 0.5, 0.5]], "relaxed_in": "r²SCAN", "starting_structure": "a calculated one from the Alexandria database"}, "ground_state": {"method": "r²SCAN", "program": "dft", "energy_above_hull_meV_per_atom": 5, "magnetic_order": "ferromagnetic", "kind_of_order_is_decided_in_this_method": false}, "notes_on_the_results": {"notes": ["The plasma frequency is 3.07 eV in the ab plane and 2.94 along c, with a root mean square of 3.03.", "The resistivity times λ is 19.3 × 10⁻¹⁶ Ω m² in the ab plane and 21.7 along c, with a harmonic mean of 20.1.", "The mean plasma frequency is 2.28 eV for the majority spin and 1.99 eV for the minority spin, which add in squares. In these sums the two spins have 0.44 and 0.43 states per eV and atom, with root-mean-square velocities of 3.46 and 3.05 × 10⁵ m/s. With one relaxation time, the current's spin polarisation is 13%, in favour of the majority spin.", "The remaining notes are on the crystal's structure and ground state.", "The magnetic order is undecided, since a rougher run with opposed spins, which are slight within the atomic spheres, ended near or below parallel spins and wasn't followed up. DFT often gives a metal weak moments that the real one lacks, so this one's may not be real."]}, "run_times": {"this_property": ["r²SCAN single point with band energies, 10 runs (10 atoms, 507 k-points, spin-polarised): from 45 s (bands at 45 k-points) to 85 s (bands at 684 k-points) on 16 vCPUs (AMD EPYC), summing to 10 min.", "BoltzTraP2, band interpolation and Boltzmann transport, 5 runs (10 atoms, 20 bands): from 5 s (45 irreducible k-points) to 28 s (1,368 irreducible k-points) on 4 vCPUs, summing to 54 s.", "Together these used 2.7 vCPU-hours."]}}